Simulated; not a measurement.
{"formula": "YIr", "space_group": "Pm-3m", "property": "plasma frequency and Fermi velocity", "method": {"name": "r²SCAN", "program": "The DFT code and BoltzTraP2 26.3.1", "known_error": "In our tests on 28 metals, its plasma frequencies missed the measured ones by 13% in the median and were mostly too high, most of all in the magnets Fe and FeSn, at 1.7 and 2.6 times the measured."}, "notes": ["BoltzTraP2 interpolated the bands from 1560 irreducible k-points. The sums over the Fermi surface are at 300 K, without spin–orbit coupling, averaged over magnetic domains. The plasma frequency is Drude's, unscreened. All electrons are taken to have one mean free path λ, which isn't calculated. Correlations that make electrons heavier are left out.", "These are the figures of the magnetic order that is given, and can change much with that order."], "caution": "The crystal's structure or ground state is in some doubt; see the notes after the results.", "structure": {"cell": {"a": 3.417}, "sites": [["Y", "1a", 0, 0, 0], ["Ir", "1b", 0.5, 0.5, 0.5]], "relaxed_in": "r²SCAN", "starting_structure": "a measured one from the Crystallography Open Database"}, "values": {"plasma_frequency_eV": 3.7, "rms_fermi_velocity_1e5_m_per_s": 6.53, "resistivity_times_mean_free_path_1e-16_ohm_m2": 27.8}, "ground_state": {"method": "r²SCAN", "program": "dft", "energy_above_hull_meV_per_atom": 0, "magnetic_order": "antiferromagnetic", "kind_of_order_is_decided_in_this_method": false}, "notes_on_the_results": {"notes": ["The remaining notes are on the crystal's structure and ground state.", "The magnetic order is undecided, since the lowest states are too close to rank with confidence. DFT often gives a metal weak moments that the real one lacks, so this one's may not be real.", "In its magnetic order, a distortion strains the crystal by up to 0.9%, which is averaged out in the structure that is given."]}, "run_times": {"this_property": ["r²SCAN single point with band energies, 8 runs (4 atoms, 2,744 k-points, spin-polarised): from 9 s (bands at 105 k-points) to 30 s (bands at 780 k-points) on 16 vCPUs, summing to 1.7 min.", "BoltzTraP2, band interpolation and Boltzmann transport, 4 runs (4 atoms, 14 bands): from 22 s (243 irreducible k-points) to 33 s (1,560 irreducible k-points) on 4 vCPUs (Intel Xeon), summing to 1.8 min.", "Together these used 35 vCPU-minutes."]}}